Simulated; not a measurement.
{"step": "H in the O vacancy → the vacancy + H on a nearby anion, in a cell of charge +1", "site": "a vacancy of O", "place": "5.8 Å into the amorphous Al₂O₃ from interface 1, monolayer WSe₂ under amorphous Al₂O₃", "stack": "amorphous Al₂O₃ on monolayer WSe₂", "series": ["the step H in the O vacancy → the vacancy + H on a nearby anion, in a cell of charge +1, at the O vacancy of amorphous Al₂O₃ in a stack of amorphous Al₂O₃ on monolayer WSe₂, by its depth at interface 1, monolayer WSe₂ under amorphous Al₂O₃"], "model": "The clean cell has 220 atoms and is 13.2 × 11.4 Å in the plane. It repeats 6 Å of monolayer WSe₂ and 13 Å of amorphous Al₂O₃, with no vacuum. The periodic stack alternates unstrained monolayer WSe₂ with amorphous Al₂O₃, whose outermost O atoms are 11 Å apart, across van der Waals gaps. The oxide's faces have 2.7 H atoms per nm², in six hydroxyl groups and one water molecule that is bound to Al. The oxide was melted and quenched alone, between flat walls, on the learned potential NEP89, and then annealed on the learned potential PET-MAD, while a restraint kept the film from polarising along the normal. This one was chosen from 8 that r²SCAN+rVV10 relaxed, by their energies, gaps, built-in fields and odd coordinations. r²SCAN+rVV10 aged it by keeping whichever of 126 local disturbances lowered it, and relaxed its atoms and its period. It is one model of many possible local structures.", "method": "Plane-wave PAW DFT in our DFT code, with waves that fade out about a cutoff of 510 eV and end at 561, the one k-point (¼, ¼, ¼) and 0.01 eV of Gaussian smearing. A model of springs sketched routes for this step, with its possible partners and the sides from which they meet. A learned potential followed those, and proposed 3 routes. The meta-GGA r²SCAN took a single point at each one's top, and relaxed the ends of the lowest 2, with all atoms free in a fixed lattice. It ran a climbing-image nudged elastic band of five inner images on 1 of them. The screened hybrid HSE06 then relaxed that route's ends and band again. The values in the double range-separated hybrid HISS are single points on HSE06's structures. In this stack r²SCAN has rVV10 and HSE06 has D3(BJ), and the others have no dispersion. A charge's periodic images are removed by this study's own solution of Komsa and Pasquarello's model for layered dielectrics. A band edge is the bulk's in the same functional, lined up by the potential in its layer. In the model that corrects for periodic images, the sheet has its bulk crystal's permittivities over one layer's spacing, and a further 0.6 Å of vacuum, with smoothed edges, parts it from the insulator on each side. That width was fitted to the far atoms' potentials in 58 charged states of such stacks with glasses, and in five with h-BN. Every functional's start, top and end were solved with a search for lower electronic states. This is one step at one site of one model, and another mechanism can be lower. The energies have no vibrations, tunnelling or temperature.", "known_errors": "Against 10 measured activation energies of H₂'s reaction with dangling bonds and of the H's loss, with zero-point terms, HSE06 was 0.35 eV off on average (16% of their size). That missed our marks, but beat predicting no change between like cases. The others' mean misses were: HISS 0.36 eV (17%), r²SCAN 0.39 eV (18%). At the Si and Ge of a channel, its barriers counted from H₂ in the gas were on average 0.33 eV too low (21%), and its energies to free an H atom 0.48 eV too high (18%). Some of the measured barriers count from H₂ dissolved in the oxide, which could move that first error by 0.1 eV (6%) either way. Those are all in Si, SiGe, SiC or SiO₂, and no other material's, passivant's or step's energy was checked. In 162 cases drawn at random, a wider search from another seed found a top over 0.1 eV lower in r²SCAN for 11, by up to 1.05 eV (65% of its barrier). In 124 cases, VASP's r²SCAN barrier on the same structures differed by 0.01 eV on average (0.9%).", "notes": ["The two paths differ in whether Al93–O124 changes, so some of the functionals' spread may come from that."], "conventions": "The reaction energy is the end's less the start's. Each is this route's own local minimum, with the reactants or the products side by side, and their lowest form can lie well under it. Atoms keep their numbers in the clean stack, but for added ones and the site's own H, which follow those, and z runs across the layers. Each near atom is given in one periodic image, so a bond may cross the cell's edge. An IAO charge is an atom's charge in our DFT code's intrinsic atomic orbitals. This thin cell's gap is wider than the bulk's, so it can hold a carrier on atoms that it would leave in a thick layer.", "bonds_in_HSE06": {"broken": ["Al87–O166", "Al93–O124", "Al103–O205", "Al103–O207", "Al110–O205", "Al110–H221"], "formed": ["Al87–O205", "O207–H221"]}, "barrier_eV": {"HSE06": 2.78, "HISS": 3.01, "r²SCAN": 2.88}, "reverse_barrier_eV": {"HSE06": 0.13, "HISS": 0.16, "r²SCAN": 0.05}, "reaction_energy_eV": {"HSE06": 2.66, "HISS": 2.85, "r²SCAN": 2.83}, "agreement_of_the_functionals": {"spread_of_the_barrier": "0.23 eV, or 8% of HSE06's barrier", "all_give_the_reaction_energy_one_sign": true}, "paths": {"HSE06": {"distance_along_it_angstrom": [0.0, 0.5, 1.02, 1.59, 2.07, 2.64, 3.18], "uncorrected_energy_eV": [0.0, 0.03, 0.26, 0.77, 1.66, 2.78, 2.65], "lengths_angstrom": {"Al49–H221": [2.71, 2.69, 2.63, 2.47, 2.3, 2.13, 2.14], "Al87–O166": [2.05, 2.08, 2.23, 2.32, 2.34, 2.35, 2.38], "Al87–O205": [2.75, 2.66, 2.3, 2.05, 2.0, 1.95, 1.94], "Al93–O124": [2.24, 2.34, 2.46, 2.48, 2.49, 2.49, 2.54], "Al103–O205": [1.99, 2.03, 2.28, 2.48, 2.53, 2.54, 2.57], "Al103–O207": [2.16, 2.21, 2.33, 2.53, 2.64, 2.68, 2.8], "Al110–O205": [1.91, 1.93, 2.1, 2.31, 2.33, 2.37, 2.33], "Al110–H221": [1.77, 1.76, 1.71, 1.7, 1.83, 2.16, 2.48], "O207–H221": [2.76, 2.7, 2.56, 2.26, 1.84, 1.2, 1.0]}}, "r²SCAN": {"distance_along_it_angstrom": [0.0, 0.51, 1.02, 1.57, 2.11, 2.66, 3.09], "uncorrected_energy_eV": [0.0, 0.03, 0.29, 0.81, 1.92, 2.88, 2.82], "lengths_angstrom": {"Al49–H221": [2.74, 2.7, 2.64, 2.47, 2.27, 2.12, 2.14], "Al87–O166": [2.06, 2.09, 2.25, 2.33, 2.35, 2.36, 2.38], "Al87–O205": [2.76, 2.64, 2.28, 2.06, 2.0, 1.96, 1.95], "Al103–O205": [1.99, 2.05, 2.28, 2.47, 2.52, 2.53, 2.55], "Al103–O207": [2.16, 2.21, 2.33, 2.52, 2.64, 2.69, 2.78], "Al110–O205": [1.92, 1.94, 2.14, 2.31, 2.33, 2.37, 2.33], "Al110–H221": [1.78, 1.77, 1.71, 1.71, 1.89, 2.22, 2.47], "O207–H221": [2.79, 2.72, 2.58, 2.26, 1.77, 1.17, 1.02]}}}, "hydrogen's_vibrations_in_r²SCAN": {"moving_atoms_with_all_others_held": ["H221"], "harmonic_modes_per_cm": {"start": [887, 1141, 1432], "top": ["714i", 1056, 1444], "end": [775, 1116, 2602]}, "zero_point_energy_to_add_eV": {"barrier": {"H": -0.06, "D": -0.042}, "reverse_barrier": {"H": -0.124, "D": -0.087}, "reaction_energy": {"H": 0.064, "D": 0.045}}}, "rates": {"about": "Estimates as (kT/h) exp(−barrier/kT), with any zero-point term above, and with no entropy or tunnelling. They are for atoms that already lie as at that end, so the supply of a reactant isn't in them. A barrier under 0.15 eV has none, nor has a path with no top between its ends, or an end that is held or that lies over a dip. The isotope ratio is from the harmonic partition functions of the modes above. An error of 0.1 eV is a factor of 18 at 125 °C, and of 6 at 400 °C.", "forward at 125 °C": {"log10_per_second": {"HSE06": -21.5, "HISS": -24.4, "r²SCAN": -22.8}, "spread_in_decades": 2.9, "rate_over_that_with_D_for_every_moving_H": 1.8}, "forward at 400 °C": {"log10_per_second": {"HSE06": -7.2, "HISS": -8.9, "r²SCAN": -8.0}, "spread_in_decades": 1.7, "rate_over_that_with_D_for_every_moving_H": 1.5}}, "electrons_in_HSE06": {"gap of monolayer WSe₂, eV": 1.75, "start": {"iao_charges": {"H221": -0.28, "Al110": 1.25, "Al107": 1.28, "Al105": 1.31, "Al49": 1.35, "O207": -0.9}, "localised orbitals over the valence edge of monolayer WSe₂": [{"eV": -3.33, "spin": "both", "filling": 1.0, "largest_shares": {"O207": 0.26, "O197": 0.08, "O174": 0.06}}]}, "top": {"iao_charges": {"H221": 0.19, "Al110": 0.98, "Al107": 1.06, "Al105": 1.32, "Al49": 1.36, "O207": -0.83}, "localised orbitals over the valence edge of monolayer WSe₂": [{"eV": -0.45, "spin": "both", "filling": 1.0, "largest_shares": {"H221": 0.23, "Al110": 0.17, "O207": 0.12, "Al107": 0.11}}]}, "end": {"iao_charges": {"H221": 0.32, "Al110": 0.92, "Al107": 0.98, "Al105": 1.29, "Al49": 1.37, "O207": -0.77}, "localised orbitals over the valence edge of monolayer WSe₂": [{"eV": -0.2, "spin": "both", "filling": 1.0, "largest_shares": {"Al110": 0.23, "Al107": 0.17, "H221": 0.14, "O205": 0.09}}]}}, "ends_in_HSE06": {"start": [{"atom": "H221", "bonds_angstrom": {"Al110": 1.773, "Al107": 1.895}, "bond_angles_degrees": [103.2]}, {"atom": "Al110", "bonds_angstrom": {"H221": 1.773, "O174": 1.8, "O117": 1.813, "O205": 1.914, "O191": 1.93}}, {"atom": "Al107", "bonds_angstrom": {"O205": 1.811, "O119": 1.84, "O124": 1.87, "H221": 1.895, "O196": 1.931}}, {"atom": "Al105", "bonds_angstrom": {"O151": 1.76, "O194": 1.768, "O192": 1.774, "O198": 1.855}, "bond_angles_degrees": [97.4, 102.5, 102.5, 105.6, 116.1, 128.1]}, {"atom": "Al49", "bonds_angstrom": {"O207": 1.757, "O142": 1.789, "O188": 1.793, "O192": 1.845}, "bond_angles_degrees": [95.6, 102.1, 103.3, 107.0, 118.5, 131.9]}, {"atom": "O207", "bonds_angstrom": {"Al49": 1.757, "Al67": 1.803, "Al103": 2.164}, "bond_angles_degrees": [91.1, 126.5, 135.4]}], "end": [{"atom": "H221", "bonds_angstrom": {"O207": 0.997}}, {"atom": "Al110", "bonds_angstrom": {"O117": 1.846, "O174": 1.866, "O191": 1.95}, "bond_angles_degrees": [90.3, 96.4, 128.1]}, {"atom": "Al107", "bonds_angstrom": {"O124": 1.796, "O205": 1.91, "O119": 1.917, "O196": 2.013}, "bond_angles_degrees": [80.2, 87.4, 90.7, 91.2, 115.9, 151.0]}, {"atom": "Al105", "bonds_angstrom": {"O151": 1.757, "O194": 1.764, "O192": 1.775, "O198": 1.867}, "bond_angles_degrees": [95.3, 101.8, 102.0, 106.2, 118.1, 127.6]}, {"atom": "Al49", "bonds_angstrom": {"O188": 1.755, "O142": 1.768, "O207": 1.797, "O192": 1.8}, "bond_angles_degrees": [97.9, 98.9, 102.9, 106.4, 124.4, 128.7]}, {"atom": "O207", "bonds_angstrom": {"H221": 0.997, "Al49": 1.797, "Al67": 1.86}, "bond_angles_degrees": [95.7, 115.5, 147.8]}]}, "near_atoms_in_HSE06_angstrom": {"start": {"H221": [0.99, -0.38, -1.15], "O207": [-0.93, 0.02, 0.79], "Al107": [1.7, 0.64, 0.28], "Al49": [-1.19, -1.52, -0.01], "Al110": [0.11, 0.82, -2.11], "O174": [-1.6, 0.95, -1.57], "O119": [1.82, -0.82, 1.39], "O205": [0.66, 1.84, -0.59], "Al103": [-1.25, 1.99, -0.06], "O192": [-0.26, -2.39, -1.34], "Al67": [-1.19, 0.67, 2.46], "O118": [-0.86, 2.33, 1.7], "O142": [-2.82, -1.3, -0.72], "O188": [-0.96, -2.8, 1.23], "O187": [0.42, 0.57, 3.27], "Al105": [1.41, -2.33, -1.93], "O191": [-0.45, -0.3, -3.58], "O124": [3.21, 1.1, -0.72], "O117": [1.33, 1.82, -3.0], "O194": [2.67, -2.5, -0.71], "O179": [-1.92, -0.92, 3.28], "O151": [2.09, -1.27, -3.17], "Al87": [1.84, 3.62, 1.13], "Al93": [2.32, 2.86, -1.77], "Al50": [-3.31, -2.42, -2.09], "Al96": [-1.1, -4.09, -1.9], "O166": [0.96, 3.65, 2.98], "O173": [-2.71, -3.9, -1.2]}, "top, those over 0.1 Å from the start": {"H221": [0.0, 0.0, 0.0], "O207": [-0.84, -0.21, 0.83], "Al107": [1.84, 0.68, 0.23], "Al49": [-1.26, -1.71, -0.01], "Al110": [0.15, 0.72, -2.03], "O174": [-1.57, 1.05, -1.47], "O119": [1.91, -0.8, 1.42], "O205": [1.08, 2.26, -0.49], "Al103": [-1.43, 2.23, -0.12], "O118": [-0.82, 2.27, 1.54], "O188": [-0.98, -2.93, 1.24], "O124": [3.38, 1.0, -0.66], "O151": [2.05, -1.19, -3.09], "Al87": [1.79, 3.48, 0.86], "O166": [0.88, 3.59, 3.02]}, "end, those over 0.1 Å from the start": {"H221": [-0.2, 0.04, 0.34], "O207": [-0.93, -0.29, 0.94], "Al107": [1.86, 0.64, 0.17], "Al49": [-1.29, -1.77, -0.01], "Al110": [0.2, 0.71, -2.01], "O174": [-1.55, 1.02, -1.42], "O205": [1.09, 2.25, -0.51], "Al103": [-1.45, 2.25, -0.12], "O118": [-0.83, 2.23, 1.55], "O188": [-1.0, -2.95, 1.26], "O124": [3.42, 0.99, -0.66], "Al87": [1.78, 3.46, 0.84], "Al93": [2.29, 2.95, -1.81], "O166": [0.86, 3.58, 3.03], "O173": [-2.67, -3.81, -1.15]}}, "other_routes_in_r²SCAN": ["Its end relaxed to the start's bonds, or most of the way."], "run_times": ["r²SCAN relaxation in our DFT code (220 atoms): 133 s on 16 vCPUs (AMD EPYC).", "r²SCAN single point with a search for lower states in our DFT code, 4 runs (220 atoms): 331 to 574 s each on 16 vCPUs (AMD EPYC, AMD EPYC 9755, Intel Xeon 6975P-C).", "sketches of the reaction's routes from a model of springs: 6 s on 2 vCPUs (AMD EPYC).", "searches for saddles and their ends with a learned potential, and not DFT (220 atoms): 38 s on one shared H100.", "r²SCAN single point in our DFT code, 3 runs (220 atoms): 42 to 76 s each on 16 vCPUs (AMD EPYC, Intel Xeon).", "r²SCAN relaxation of a reaction's end in our DFT code, 4 runs (220 atoms): 149 to 272 s each on 16 vCPUs (AMD EPYC, Intel Xeon).", "r²SCAN elastic band in our DFT code (220 atoms): 753 s on 16 vCPUs (AMD EPYC).", "HSE06 relaxation in our DFT code (220 atoms): 34 s on one H200.", "HSE06 single point with a search for lower states in our DFT code (220 atoms): 45 s on one H200.", "HSE06 relaxation of a reaction's end in our DFT code, 2 runs (220 atoms): 568 to 732 s each on 16 vCPUs (AMD EPYC, AMD EPYC 9755).", "HSE06 elastic band in our DFT code (220 atoms): 2,297 s on 32 vCPUs (AMD EPYC).", "HSE06 single point with a search for lower states in our DFT code, 3 runs (220 atoms): 932 to 2,444 s each on 32 vCPUs (AMD EPYC, Intel Xeon).", "HISS single point with a search for lower states in our DFT code, 3 runs (220 atoms): 831 to 946 s each on 32 vCPUs (AMD EPYC).", "HISS single point with a search for lower states in our DFT code (220 atoms): 72 s on one H100.", "r²SCAN displacements of hydrogen in our DFT code, 3 runs (220 atoms): 157 to 348 s each on 16 vCPUs (AMD EPYC, Intel Xeon, Intel Xeon 6975P-C)."]}